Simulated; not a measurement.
{"material": "amorphous SiO₂/largely crystalline HfO₂ with an oxide layer of 75% Nb and 25% Ge", "family": "dipole layers between amorphous silica and largely crystalline hafnia", "design": {"dopant": "Ge", "codopant": "Nb", "share": 75}, "added_cations_1e14_per_cm2": {"Ge": 1.81, "Nb": 5.44}, "method": "Learned potentials made this structure. NEP89 quenched the two films, and PET-MAD relaxed them, and then, with every mass set to 25 u, melted the middle of the stack at 5000 K, held it at 3200 K for 4.5 ps, cooled it to 1400 K in 9 ps and then to 100 K, and relaxed it. r²SCAN at 500 eV (PAW, Γ point, dipole correction) then relaxed it for up to 12 steps, towards 0.12 eV/Å. Atoms tagged 0 stayed where the potentials put them, and those tagged 2 moved as one body. The undoped stacks' and crystalline oxides' values were calculated beforehand in the DFT code, with the same PAW files. A threshold shift is the vacuum step of a blank, which is the same stack with a layer of HfO₂, less this stack's.", "check_against_measurements": "This method missed its check: for six elements, differences between mean shifts were 0.32 V off, where 0.25 was allowed and predicting no change gives 0.44. That supports a large change's direction, and not its size. The other quantities are unchecked. No measured shift was compared for Ge. No measured shift was compared for Nb.", "limits": "There is no silicon channel, gate metal or fixed charge, and the layer was put at the interface by hand. The potentials have no explicit long-range electrostatics. PET-MAD's energies favour large dipoles more than r²SCAN's do, so it probably exaggerates differences between layers. The slab's free faces can set its gap. The melt's height is fixed by an assumed volume for each oxide, which the added thickness mostly repeats.", "note": "This is one small glass. Its step scatters from glass to glass by 0.6 to 1.2 V, depending on the layer, so only the mean of many is a prediction. A state's shares are as the DFT code divides it among the atoms, and another division would give other shares.", "zero_of_the_shifts": "The blank only adds HfO₂ to HfO₂, which should shift nothing, yet its vacuum step lies 0.26 ± 0.05 V from that of the stack with no layer, for an unknown cause. So the zero of these shifts is unsure by about that much, and those from the blank were mostly more negative than the measured ones. This layer's mean shift is negative from the blank and positive from the stack with no layer, so the calculation doesn't show which way it moves a threshold.", "threshold_shift_of_all_cells_V": {"mean": -0.16, "standard_error": 0.061, "cells": 126, "mean_from_the_stack_with_no_layer": 0.1}, "r2SCAN": {"vacuum_step_hafnia_less_silica_eV": -0.737, "slab_gap_eV": 2.806, "highest_filled_state_shares": {"O": 0.95, "Si": 0.0, "Hf": 0.04, "Nb": 0.0, "Ge": 0.0}, "lowest_empty_state_shares": {"O": 0.33, "Si": 0.0, "Hf": 0.05, "Nb": 0.59, "Ge": 0.04}, "threshold_shift_V": -0.493, "largest_force_left_eV_per_angstrom": 0.117, "dopants": {"Ge": {"effective_coordination_number": 3.98, "oxygen_bond_angstrom": 1.755, "share_of_its_oxygens_on_Si": 0.12, "share_of_its_oxygens_on_Hf": 0.62}, "Nb": {"effective_coordination_number": 4.34, "oxygen_bond_angstrom": 1.895, "share_of_its_oxygens_on_Si": 0.12, "share_of_its_oxygens_on_Hf": 0.62}}, "Si_O_Si_bridges": 45, "oxygens_on_one_Si": 6, "O_O_bonds": 0}, "structure_from_the_learned_potentials": {"cell_angstrom": [10.5, 10.5, 30.0], "elements": "O Si O O Si Si O O O O O Si O Si O Si O O Si O O O O Si Si O Si O Si O Si O O O Si Si O O Si O O O Si O Si O Si Si Si O O O Si Si O O O Si O O O O O O O Si O O O O O O O O O Hf Hf O O O O O O O O Hf O O O O O O O Hf O O O O O O Hf Hf O O O O Hf O Hf Hf O O O Hf Hf O O O O Hf O O O Hf O Hf O O O Hf Hf Hf O Hf O Hf O Hf Hf Hf Hf O O Hf O O O Nb Ge O Nb O O O Nb Ge Nb O O O Nb O O O O O Nb O O O O", "tags": "100000110010011000101101101111001010101110010001001100001110001000001010212211122222122112221212211112211111122111121221112122222222221111221111111111111111111111111111111", "positions_angstrom": [[8.342, 9.49, 9.832], [5.124, 1.172, 6.427], [5.323, 3.706, 8.765], [8.865, 1.651, 6.13], [7.66, 2.62, 6.648], [10.136, 1.412, 7.1], [7.904, 1.34, 12.972], [3.942, 0.465, 10.5], [8.237, 4.099, 6.396], [4.528, 6.225, 8.771], [9.01, 5.591, 12.291], [8.641, 9.618, 8.256], [7.549, 8.554, 5.405], [3.301, 1.815, 13.258], [2.903, 3.108, 12.38], [0.167, 6.698, 8.791], [8.772, 8.165, 7.554], [3.753, 8.69, 9.232], [2.936, 10.037, 9.629], [9.89, 0.076, 7.978], [9.641, 4.235, 10.188], [4.87, 1.309, 12.782], [0.75, 8.021, 7.994], [10.152, 5.404, 11.177], [1.345, 9.988, 12.225], [2.434, 0.303, 8.29], [7.191, 8.825, 10.761], [5.639, 0.562, 15.332], [2.156, 3.815, 11.137], [3.282, 4.407, 10.158], [5.025, 7.752, 8.815], [9.002, 6.321, 5.586], [6.134, 1.841, 10.5], [10.246, 2.674, 8.128], [9.396, 1.337, 12.29], [6.013, 2.256, 8.962], [10.29, 10.458, 12.421], [3.163, 4.462, 7.367], [10.239, 2.792, 9.78], [1.129, 4.963, 11.715], [6.232, 9.918, 11.473], [3.552, 1.296, 6.046], [1.809, 5.321, 7.065], [2.303, 0.608, 12.889], [9.44, 5.14, 6.614], [1.423, 5.681, 8.618], [2.34, 0.419, 6.681], [7.957, 6.716, 12.822], [8.935, 7.883, 5.946], [7.305, 10.165, 7.532], [1.69, 9.761, 10.644], [10.228, 2.48, 13.189], [4.047, 4.688, 8.759], [1.264, 8.144, 6.445], [5.156, 1.198, 8.065], [0.493, 4.634, 6.345], [6.23, 7.874, 9.88], [5.304, 0.712, 11.308], [9.409, 1.721, 10.698], [9.471, 5.82, 8.092], [0.996, 1.225, 6.275], [10.416, 8.448, 5.542], [7.995, 8.011, 11.873], [2.024, 6.709, 6.199], [6.22, 2.295, 5.936], [6.49, 9.203, 6.484], [7.465, 2.416, 8.253], [5.609, 8.139, 7.339], [10.305, 6.823, 10.353], [2.268, 9.375, 6.158], [1.286, 2.725, 10.295], [5.518, 10.246, 5.749], [4.49, 5.042, 24.545], [5.838, 4.979, 20.982], [6.974, 10.29, 22.778], [8.449, 3.291, 24.164], [9.634, 3.051, 20.505], [4.219, 8.542, 20.859], [0.038, 4.988, 20.96], [1.724, 3.288, 22.779], [4.492, 8.54, 24.542], [6.971, 3.292, 22.782], [9.696, 3.299, 22.577], [4.492, 1.541, 24.542], [0.856, 6.792, 14.88], [5.859, 5.042, 23.072], [4.449, 10.293, 22.585], [8.827, 9.088, 18.58], [8.555, 6.878, 17.055], [1.724, 6.788, 22.781], [2.05, 1.536, 24.592], [9.744, 1.543, 24.531], [6.065, 6.134, 18.334], [0.611, 5.038, 23.064], [0.359, 3.088, 18.841], [7.304, 8.542, 24.593], [2.049, 5.035, 24.594], [6.208, 9.416, 19.505], [3.06, 5.094, 20.31], [8.523, 7.081, 14.269], [1.658, 1.444, 19.324], [0.614, 8.537, 23.061], [4.446, 6.793, 22.586], [10.241, 1.164, 15.817], [8.107, 1.136, 17.655], [2.623, 2.567, 17.805], [4.086, 1.698, 16.738], [3.238, 1.845, 20.484], [6.523, 2.118, 14.266], [0.614, 1.537, 23.061], [7.305, 1.54, 24.592], [3.369, 2.099, 14.819], [5.418, 3.675, 18.813], [10.059, 6.682, 20.143], [4.242, 3.543, 20.537], [2.05, 8.539, 24.592], [3.37, 10.29, 16.511], [6.973, 6.79, 22.782], [1.727, 10.288, 22.776], [1.36, 4.427, 17.727], [0.946, 7.966, 20.764], [0.392, 5.956, 18.496], [9.742, 5.043, 24.538], [7.086, 8.118, 18.389], [9.744, 8.539, 24.533], [8.45, 6.789, 24.166], [4.444, 3.296, 22.587], [9.697, 6.792, 22.577], [7.302, 5.04, 24.595], [3.195, 3.287, 24.171], [8.45, 10.289, 24.162], [5.861, 1.54, 23.07], [9.7, 10.291, 22.577], [3.196, 10.287, 24.168], [8.353, 1.613, 20.316], [6.877, 1.995, 19.098], [0.412, 8.584, 16.773], [2.904, 7.136, 20.638], [3.196, 6.787, 24.171], [5.862, 8.541, 23.07], [4.583, 10.434, 20.222], [7.97, 6.749, 19.897], [7.974, 3.946, 19.356], [2.15, 9.003, 17.667], [3.071, 7.954, 15.983], [5.974, 8.448, 16.696], [0.424, 4.037, 16.022], [4.805, 9.312, 15.571], [6.928, 5.304, 19.678], [6.404, 6.259, 12.84], [9.935, 2.745, 15.061], [5.482, 3.167, 16.27], [2.789, 7.51, 18.718], [4.432, 8.587, 13.968], [5.089, 4.841, 17.112], [5.286, 5.398, 13.852], [9.406, 10.355, 17.317], [3.603, 5.93, 13.661], [0.525, 1.642, 20.95], [5.739, 1.672, 20.843], [9.543, 7.619, 15.782], [2.86, 10.237, 19.161], [8.112, 3.002, 15.175], [5.599, 5.768, 15.555], [1.699, 8.604, 13.027], [8.713, 9.353, 15.81], [2.491, 7.382, 14.279], [5.671, 3.736, 13.556], [3.297, 5.038, 17.139], [0.629, 0.127, 18.154], [5.18, 1.039, 18.323]]}, "structure_after_r2SCAN": {"cell_angstrom": [10.5, 10.5, 30.0], "elements": "O Si O O Si Si O O O O O Si O Si O Si O O Si O O O O Si Si O Si O Si O Si O O O Si Si O O Si O O O Si O Si O Si Si Si O O O Si Si O O O Si O O O O O O O Si O O O O O O O O O Hf Hf O O O O O O O O Hf O O O O O O O Hf O O O O O O Hf Hf O O O O Hf O Hf Hf O O O Hf Hf O O O O Hf O O O Hf O Hf O O O Hf Hf Hf O Hf O Hf O Hf Hf Hf Hf O O Hf O O O Nb Ge O Nb O O O Nb Ge Nb O O O Nb O O O O O Nb O O O O", "tags": "100000110010011000101101101111001010101110010001001100001110001000001010212211122222122112221212211112211111122111121221112122222222221111221111111111111111111111111111111", "positions_angstrom": [[8.348, 9.493, 9.826], [5.124, 1.172, 6.427], [5.323, 3.706, 8.765], [8.865, 1.651, 6.13], [7.66, 2.62, 6.648], [10.136, 1.412, 7.1], [7.989, 1.287, 12.924], [3.968, 0.47, 10.476], [8.237, 4.099, 6.396], [4.528, 6.225, 8.771], [9.056, 5.56, 12.269], [8.641, 9.618, 8.256], [7.549, 8.554, 5.405], [3.363, 1.782, 13.248], [2.954, 3.078, 12.372], [0.167, 6.698, 8.791], [8.772, 8.165, 7.554], [3.753, 8.69, 9.232], [2.952, 10.041, 9.624], [9.89, 0.076, 7.978], [9.686, 4.211, 10.18], [4.911, 1.275, 12.759], [0.75, 8.021, 7.994], [10.2, 5.378, 11.167], [1.404, 9.958, 12.22], [2.434, 0.303, 8.29], [7.207, 8.806, 10.75], [5.791, 0.481, 15.236], [2.193, 3.787, 11.144], [3.299, 4.408, 10.161], [5.025, 7.752, 8.815], [9.002, 6.321, 5.586], [6.163, 1.826, 10.49], [10.246, 2.674, 8.128], [9.475, 1.294, 12.252], [6.013, 2.256, 8.962], [10.347, 10.411, 12.413], [3.163, 4.462, 7.367], [10.283, 2.77, 9.774], [1.17, 4.936, 11.717], [6.247, 9.896, 11.459], [3.552, 1.296, 6.046], [1.809, 5.321, 7.065], [2.348, 0.587, 12.883], [9.44, 5.14, 6.614], [1.423, 5.681, 8.618], [2.34, 0.419, 6.681], [8.027, 6.705, 12.786], [8.935, 7.883, 5.946], [7.305, 10.165, 7.532], [1.716, 9.758, 10.632], [10.312, 2.455, 13.108], [4.047, 4.688, 8.759], [1.264, 8.144, 6.445], [5.156, 1.198, 8.065], [0.493, 4.634, 6.345], [6.241, 7.865, 9.866], [5.331, 0.693, 11.288], [9.467, 1.672, 10.658], [9.471, 5.82, 8.092], [0.996, 1.225, 6.275], [10.416, 8.448, 5.542], [8.044, 8.002, 11.842], [2.024, 6.709, 6.199], [6.22, 2.295, 5.936], [6.49, 9.203, 6.484], [7.465, 2.416, 8.253], [5.609, 8.139, 7.339], [10.336, 6.805, 10.356], [2.268, 9.375, 6.158], [1.33, 2.707, 10.282], [5.518, 10.246, 5.749], [4.799, 4.972, 24.433], [6.137, 4.883, 20.864], [7.283, 10.221, 22.665], [8.758, 3.222, 24.052], [9.9, 2.981, 20.403], [4.4, 8.496, 20.772], [0.318, 4.918, 20.843], [2.034, 3.218, 22.666], [4.801, 8.47, 24.429], [7.28, 3.223, 22.67], [10.006, 3.23, 22.465], [4.802, 1.471, 24.43], [1.019, 6.712, 14.783], [6.168, 4.972, 22.96], [4.759, 10.224, 22.472], [9.029, 9.025, 18.474], [8.781, 6.787, 16.97], [2.034, 6.718, 22.668], [2.359, 1.466, 24.48], [10.053, 1.474, 24.418], [6.294, 6.05, 18.221], [0.92, 4.969, 22.951], [0.596, 3.008, 18.731], [7.613, 8.473, 24.481], [2.358, 4.966, 24.481], [6.405, 9.286, 19.392], [3.356, 5.003, 20.238], [8.615, 7.063, 14.223], [1.907, 1.366, 19.22], [0.923, 8.468, 22.949], [4.755, 6.724, 22.474], [10.449, 1.112, 15.72], [8.332, 1.055, 17.534], [2.86, 2.498, 17.727], [4.298, 1.593, 16.68], [3.505, 1.757, 20.375], [6.644, 2.086, 14.241], [0.924, 1.468, 22.948], [7.614, 1.471, 24.48], [3.47, 2.05, 14.806], [5.67, 3.595, 18.69], [10.313, 6.607, 20.048], [4.523, 3.447, 20.438], [2.359, 8.47, 24.48], [3.582, 10.189, 16.429], [7.282, 6.721, 22.67], [2.036, 10.219, 22.663], [1.562, 4.339, 17.604], [1.212, 7.884, 20.642], [0.641, 5.879, 18.394], [10.052, 4.974, 24.426], [7.304, 8.035, 18.255], [10.054, 8.47, 24.421], [8.759, 6.72, 24.053], [4.754, 3.227, 22.475], [10.006, 6.723, 22.464], [7.612, 4.971, 24.483], [3.504, 3.218, 24.059], [8.76, 10.22, 24.05], [6.171, 1.471, 22.958], [10.009, 10.222, 22.464], [3.506, 10.218, 24.056], [8.63, 1.536, 20.198], [7.15, 1.918, 18.997], [0.611, 8.494, 16.696], [3.161, 7.046, 20.536], [3.506, 6.718, 24.059], [6.172, 8.472, 22.958], [4.815, 10.366, 20.129], [8.226, 6.664, 19.77], [8.237, 3.863, 19.218], [2.36, 8.913, 17.592], [3.246, 7.874, 15.871], [6.177, 8.364, 16.559], [0.58, 3.995, 15.921], [4.98, 9.216, 15.451], [7.192, 5.225, 19.54], [6.482, 6.234, 12.765], [10.08, 2.693, 14.991], [5.659, 3.073, 16.143], [3.051, 7.426, 18.612], [4.563, 8.506, 13.842], [5.291, 4.754, 17.017], [5.404, 5.329, 13.766], [9.638, 10.276, 17.214], [3.72, 5.842, 13.58], [0.796, 1.59, 20.846], [6.021, 1.589, 20.734], [9.747, 7.537, 15.687], [3.098, 10.161, 19.05], [8.254, 2.917, 15.147], [5.781, 5.683, 15.456], [1.791, 8.574, 12.989], [8.945, 9.292, 15.704], [2.643, 7.322, 14.181], [5.804, 3.679, 13.457], [3.504, 4.96, 17.036], [0.859, 0.047, 18.061], [5.431, 0.96, 18.233]]}, "run_times": ["melt and quench of 2 cells with the learned potential PET-MAD, 64 runs (171 atoms): 3,231 to 6,951 s each on 4 vCPUs (AMD EPYC).", "r²SCAN relaxation, 127 runs (171 atoms): 97 to 907 s each on 16 vCPUs (AMD EPYC, Intel Xeon).", "HSE06 single point, 4 runs (171 atoms): 388 to 1,281 s each on 16 vCPUs (AMD EPYC, Intel Xeon)."]}